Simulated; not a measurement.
{"property": "migration barrier of a dopant or an impurity", "host": "TiC", "host_structure": "rock-salt", "guest": "B", "defect": "interstitial B", "definition": "The highest point of the lowest path that was found on which the guest can travel without end in at least one direction, counted from the defect's lowest form (a form is a relaxed local minimum). As for diffusion in equilibrium, the path needn't pass through that form, though a guest that starts there has to get out of it first. The guest may take a host atom's site while that atom stays beside it (within 3.3 Å for the lowest form, unless the path has a lower one, and about 4.7 Å on the way). It leaves out the energy to form the defect, and any trapping at others.", "method": "Plane-wave PAW DFT in our DFT code, on the host's r²SCAN lattice, with the supercell fixed and all atoms free. Forms were relaxed from many starts and joined by climbing-image elastic bands, in r²SCAN at 420 eV, in 128 sites with 2×2×2 k-points. In all it took 14 relaxations and 6 bands in r²SCAN. r²SCAN's barrier is from single points on the deciding structures, at 520 eV with 4×4×4 k-points. It has no spin polarisation. There is no zero-point, thermal, spin–orbit or added dispersion term.", "known_errors": "r²SCAN missed 13 measured barriers of H, C, N and O in elemental metals by 0.18 eV on average (at worst 0.60 too high). No compound was checked. The search can miss a lower form or path. A second one, with other random starts and twice the effort, moved 3 of 97 barriers by over 0.1 eV. VASP, on the same structures, came within 0.02 eV of 18 r²SCAN barriers of closed-shell defects in hosts with a gap, on average, and 0.11 at worst.", "migration_barrier_eV": {"r2SCAN": 1.34}, "r2SCAN_barrier_is_for_travel": "in all three dimensions", "directions": {"about": "These are r²SCAN's as relaxed, and those by extent count from form A. Directions and planes are in the conventional cell, and stand for their equivalents, which together may span more dimensions than one path does. All but the lowest had a lighter search, and so are upper bounds.", "r2SCAN_barriers_by_extent_of_travel_eV": {"in all three dimensions": 1.39}}, "path": {"about": "Structures and energies here are r²SCAN's as relaxed, before the final single points, and energies count from form A. A letter stands for all of a form's copies by symmetry, and a hop may be taken either way. Up to five of the lowest forms are listed, with those on the path. Other atoms than those named may lie well off their sites.", "forms": {"A": {"r2SCAN_energy_eV": 0.0, "is": "B between the sites. Nearest to the guest are 4 C at 1.72 to 1.77 Å and 4 Ti at 2.10 to 2.11 Å."}, "B": {"r2SCAN_energy_eV": 1.7, "is": "B on a site of C, with a displaced C atom 1.6 Å from it. Nearest to the guest are 1 C at 1.63 Å."}, "C": {"r2SCAN_energy_eV": 2.4, "is": "B on a site of C, with a displaced C atom 2.2 Å from it. Nearest to the guest are 6 Ti at 2.20 to 2.27 Å and 1 C at 2.20 Å."}, "D": {"r2SCAN_energy_eV": 3.96, "is": "B 0.8 Å from a site of C. Nearest to the guest are 1 C at 1.32 Å and 1 Ti at 1.87 Å."}, "E": {"r2SCAN_energy_eV": 4.04, "is": "B on a site of C, with a displaced C atom 3.1 Å from it. Nearest to the guest are 6 Ti at 2.20 to 2.23 Å."}}, "hops": [{"hop": 1, "between": ["A", "A"], "largest_moves": "B by 2.1 Å", "r2SCAN_energies_along_it_eV": [0.0, 0.3, 0.95, 1.39, 1.01, 0.28, 0.01], "is_the_highest": true}], "a_sequence_of_hops_that_repeats": [1], "at_the_highest_saddle": "Nearest to the guest are 2 C at 1.46 Å and 2 Ti at 1.95 Å."}, "r2SCAN_as_relaxed_by_sites_in_the_supercell_eV": {"128": 1.4}, "structures": {"about": "The cells are the host's r²SCAN ones. The atoms are those within 4.5 Å of the guest, in Å from it, as r²SCAN relaxed them. The saddle needn't lie beside the lowest form.", "space_group": "Fm-3m (225)", "conventional_cell_ang": [[4.328, 0.0, 0.0], [0.0, 4.328, 0.0], [0.0, 0.0, 4.328]], "supercell_ang": [[0.0, 8.655, 8.655], [8.655, 0.0, 8.655], [8.655, 8.655, 0.0]], "lowest_form": ["B 0.00 0.00 0.00", "C -1.01 0.99 0.99", "C 0.99 0.99 -1.01", "C 0.99 -1.01 0.99", "C -1.02 -1.02 -1.02", "Ti 1.21 1.21 1.21", "Ti 1.19 -1.23 -1.23", "Ti -1.23 -1.23 1.19", "Ti -1.23 1.19 -1.23", "Ti 1.06 -1.09 3.24", "Ti -1.09 3.24 1.06", "Ti -1.09 1.06 3.24", "Ti 1.06 3.24 -1.09", "Ti 3.24 -1.09 1.06", "Ti 3.24 1.06 -1.09", "Ti 1.06 -3.27 1.06", "Ti -3.27 1.06 1.06", "Ti 1.06 1.06 -3.27", "C 1.08 1.08 3.26", "C 1.08 3.26 1.08", "C 3.26 1.08 1.08", "C -1.11 3.26 -1.11", "C -1.11 -1.11 3.26", "C 3.26 -1.11 -1.11", "Ti -3.27 -1.09 -1.09", "Ti -1.09 -1.09 -3.27", "Ti -1.09 -3.27 -1.09", "C -1.11 -3.29 1.08", "C -3.29 1.08 -1.11", "C -3.29 -1.11 1.08", "C -1.11 1.08 -3.29", "C 1.08 -1.11 -3.29", "C 1.08 -3.29 -1.11"], "highest_saddle": ["B 0.00 0.00 0.00", "C -1.03 1.03 0.00", "C 1.03 -1.03 0.00", "Ti -1.38 -1.38 -0.01", "Ti 1.38 1.38 0.00", "Ti -1.07 1.07 2.17", "Ti 1.07 -1.07 2.17", "Ti -1.07 1.07 -2.17", "Ti 1.07 -1.07 -2.17", "C -1.12 -1.12 2.17", "C 1.12 1.12 -2.17", "C 1.12 1.12 2.17", "C -1.12 -1.12 -2.17", "Ti -3.29 1.07 0.00", "Ti -1.07 3.29 0.00", "Ti 1.07 -3.29 0.00", "Ti 3.29 -1.07 0.00", "C 1.10 3.34 0.00", "C -1.10 -3.34 0.00", "C 3.34 1.10 0.00", "C -3.34 -1.10 0.00", "C -1.08 3.24 2.16", "C 3.24 -1.08 2.16", "C -3.24 1.08 -2.16", "C 1.08 -3.24 -2.16", "C -3.24 1.08 2.16", "C 1.08 -3.24 2.16", "C -1.08 3.24 -2.16", "C 3.24 -1.08 -2.16", "Ti -3.28 -1.10 2.19", "Ti -1.10 -3.28 2.19", "Ti 1.10 3.28 -2.19", "Ti 3.28 1.10 -2.19", "Ti 1.10 3.28 2.19", "Ti 3.28 1.10 2.19", "Ti -3.28 -1.10 -2.19", "Ti -1.10 -3.28 -2.19"]}, "warnings_in_any_run_including_those_set_aside": {"cutoff_below_recommended": "The cutoff of 420 eV is below the recommended 500 eV.", "neb_end_point": "The last end point has a residual force of 0.11 eV/Å, so the barrier from this end point is underestimated."}, "run_times": ["a stretch of the search, which is many r²SCAN relaxations and elastic bands, in our DFT code, 2 runs (129 atoms): 966 to 3,503 s each on 16 vCPUs (AMD EPYC).", "r²SCAN single point, at the higher cutoff and on the finer mesh, in our DFT code, 2 runs (129 atoms): 316 to 349 s each on 16 vCPUs (AMD EPYC)."]}